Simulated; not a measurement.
{"formula": "Ge2SiAs3", "space_group": "C2/m", "property": "Bader charges", "method": {"name": "r²SCAN+rVV10, with Bader's analysis of the density", "program": "our DFT code", "known_error": "In our tests on over 100 crystals, our DFT code's and VASP's mean charges of an element differed by 0.01 e in the median, and by about 0.3 e at most, in perchlorates, where our DFT code's match a calculation with all the electrons."}, "notes": ["Sites are numbered by element in the order of the structure's list, and are given only where an element's atoms differ by 0.05 e or more.", "A Bader charge is not an oxidation state: in a salt it's usually smaller, and in an alloy it also counts how the atoms share the space.", "Our own script averages the atoms' charges, and gives any maximum of the density on a bond between two like atoms of a non-metal or metalloid to those atoms."], "caution": "The crystal's structure or ground state is in some doubt; see the notes after the results.", "values": {"mean_charges_e": {"Ge": 0.32, "Si": 0.72, "As": -0.46}, "charges_of_unlike_sites_e": {"As1": -0.61, "As2": -0.27, "As3": -0.48}, "mean_basin_volumes_Å3": {"Ge": 19.2, "Si": 16.3, "As": 28.6}}, "structure": {"cell": {"a": 16.155, "b": 3.739, "c": 9.64, "beta": 105.27}, "sites": [["Ge", "4i", 0.1294, 0, 0.4183], ["Ge", "4i", 0.2409, 0, 0.2891], ["Si", "4i", 0.4342, 0, 0.912], ["As", "4i", 0.1491, 0, 0.043], ["As", "4i", 0.1586, 0, 0.6806], ["As", "4i", 0.4659, 0, 0.6813]], "relaxed_in": "r²SCAN+rVV10", "starting_structure": "a calculated one from the Open Quantum Materials Database"}, "ground_state": {"method": "r²SCAN+rVV10", "program": "our DFT code", "energy_above_hull_meV_per_atom": 7, "magnetic_order": "none"}, "notes_on_the_results": {"notes": ["The remaining notes are on the crystal's structure and ground state.", "Another structure of this formula, one from OQMD in space group C2/m too but with its atoms arranged differently, lies 5 meV per atom below the crystal.", "At its size, the gap in r²SCAN+rVV10 is typically 20 to 40% too narrow, by our tests, and can be under half the real one."]}, "run_times": {"this_property": ["Our DFT code, r²SCAN+rVV10 single point with Bader charges (12 atoms, 144 k-points): 15 s on 16 vCPUs (AMD EPYC)."]}}